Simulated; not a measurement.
{"formula": "C6H8O4Zn", "space_group": "P-1", "property": "Seebeck coefficient against doping and temperature", "of": {"carriers": "electrons"}, "method": {"name": "Boltzmann equation at a constant relaxation time, on r²SCAN's bands with spin–orbit coupling and without rVV10", "program": "The DFT code and BoltzTraP2 26.3.1", "known_error": "In our only tests with gaps over 1 eV in r²SCAN, on three oxides and TiCoSb, whose gaps reach 2.2 eV, it fell short of all 14 measured coefficients, typically by a third. Our checks add no k-points between the lines that a note describes, so a value can occasionally be off by several times what they show, above all where many bands cross near an edge, as in a supercell."}, "notes": ["Each mass is that of one parabolic band with as many electrons and the same conductivity or Seebeck coefficient.", "The values without an axis are for grains of all orientations side by side. In so low a symmetry the axes are the conductivity's principal ones, which are found anew at each doping and temperature.", "While one sign of carrier conducts, the coefficient depends on how the relaxation time changes with energy, and not on its length. The second set of values has scattering in proportion to the density of states, which in doped crystals missed measurements by more, nearly always falling short, and sometimes had the wrong sign.", "Doping only moves the Fermi level in the static crystal's bands, which is crude at 10²¹ per cm³. Phonon drag and polarons are left out, and whether the crystal can be so doped or so heated isn't calculated.", "The remaining notes are on the crystal's structure and ground state.", "Another structure of this formula may hold other molecules, as an isomer does, and then isn't a form of the same compound.", "The gap in r²SCAN+rVV10 is typically 20 to 30% too narrow, by our tests."], "caution": "Some of these results are doubtful; see the notes after them.", "structure": {"cell": {"a": 4.813, "b": 6.594, "c": 11.42, "alpha": 106.17, "beta": 94.13, "gamma": 94.55}, "sites": [["Zn", "2i", 0.2445, 0.2034, 0.0883], ["H", "2i", 0.0859, 0.8032, 0.3346], ["H", "2i", 0.0866, 0.8377, 0.6154], ["H", "2i", 0.1971, 0.4491, 0.5663], ["H", "2i", 0.2551, 1.0009, 0.5372], ["H", "2i", 0.4333, 0.9569, 0.6683], ["H", "2i", 0.4989, 0.3118, 0.5633], ["H", "2i", 0.5087, 0.3539, 0.7851], ["H", "2i", 0.5209, 0.5831, 0.6439], ["C", "2i", 0.0496, 0.1223, 0.827], ["C", "2i", 0.1137, 0.174, 0.7097], ["C", "2i", 0.1933, 0.5639, 0.8187], ["C", "2i", 0.2304, 0.9803, 0.6275], ["C", "2i", 0.3149, 0.3761, 0.7367], ["C", "2i", 0.3867, 0.4334, 0.6206], ["O", "2i", 0.0694, 0.4508, 0.1783], ["O", "2i", 0.1678, 0.0022, 0.1788], ["O", "2i", 0.2219, 0.2008, 0.9199], ["O", "2i", 0.3469, 0.7313, 0.8766]], "relaxed_in": "r²SCAN+rVV10", "starting_structure": "a measured one from the Crystallography Open Database"}, "values": {"net_doping_per_cm3": [1e+18, 1e+19, 1e+20, 1e+21], "seebeck_coefficient_microvolt_per_K": {"300 K": [-726, -528, -331, -142], "600 K": [-788, -589, -391, -193], "900 K": [-820, -622, -424, -225]}, "seebeck_coefficient_with_scattering_by_density_of_states_microvolt_per_K": {"300 K": [-665, -467, -273, -109], "600 K": [-759, -560, -363, -173], "900 K": [-808, -610, -412, -218]}, "seebeck_coefficient_by_axis_microvolt_per_K": {"best conducting": {"300 K": [-725, -526, -330, -144], "600 K": [-784, -585, -387, -188], "900 K": [-812, -614, -415, -216]}, "second": {"300 K": [-728, -530, -332, -137], "600 K": [-785, -587, -389, -191], "900 K": [-816, -618, -419, -220]}, "third": {"300 K": [-728, -530, -333, -144], "600 K": [-811, -613, -415, -223], "900 K": [-861, -662, -464, -270]}}, "conductivity_over_relaxation_time_1e18_per_ohm_m_s": {"300 K": [0.0051, 0.051, 0.5, 4.3], "600 K": [0.0035, 0.035, 0.34, 3.1], "900 K": [0.0027, 0.027, 0.26, 2.5]}, "conductivity_over_relaxation_time_by_axis_1e18_per_ohm_m_s": {"best conducting": {"300 K": [0.0096, 0.095, 0.94, 8.1], "600 K": [0.0064, 0.064, 0.64, 5.8], "900 K": [0.0048, 0.048, 0.47, 4.4]}, "second": {"300 K": [0.004, 0.04, 0.39, 3.4], "600 K": [0.0027, 0.027, 0.27, 2.4], "900 K": [0.002, 0.02, 0.2, 1.9]}, "third": {"300 K": [0.0018, 0.018, 0.17, 1.5], "600 K": [0.0013, 0.013, 0.13, 1.2], "900 K": [0.0012, 0.012, 0.12, 1.1]}}, "fermi_level_above_the_conduction_band_bottom_eV": {"300 K": [-0.16, -0.1, -0.04, 0.04], "600 K": [-0.37, -0.25, -0.13, 0.0], "900 K": [-0.61, -0.43, -0.25, -0.06]}, "conductivity_mass_in_electron_masses": {"300 K": [5.5, 5.5, 5.6, 6.5], "600 K": [8.1, 8.1, 8.2, 9.0], "900 K": [11, 11, 11, 11]}, "seebeck_mass_in_electron_masses": {"300 K": [6.1, 6.1, 6.0, 5.7], "600 K": [4.9, 4.9, 4.8, 4.5], "900 K": [4.2, 4.2, 4.2, 4.0]}, "highest_power_factor_over_relaxation_time_1e10_W_per_m_K2_s": {"300 K": 9.3, "600 K": 12, "900 K": 13}, "doping_at_that_power_factor_per_cm3": {"300 K": 6e+20, "600 K": 1e+21, "900 K": 1e+21}, "seebeck_coefficient_at_that_power_factor_microvolt_per_K": {"300 K": -179, "600 K": -193, "900 K": -225}, "gap_of_these_bands_eV": 5.62}, "ground_state": {"method": "r²SCAN+rVV10", "program": "dft", "energy_above_hull_meV_per_atom": 102, "magnetic_order": "none"}, "notes_on_the_results": {"notes": ["The electrons are so heavy that they may hop rather than move in bands, which the calculation assumes.", "The bands have a gap of 5.62 eV, against a gap of 5.62 eV without spin–orbit coupling.", "Within 0.3 eV of their bottom, the conduction bands have minima at Γ (one valley), at the zone-boundary point k = (0.5, 0, −0.5) (one valley, 0.02 eV higher), at a point near k = (0.25, −0.02, 0.36) (2 valleys, 0.12 eV higher), at the zone-boundary point k = (0, 0, 0.5) (one valley, 0.18 eV higher) and further off at other points. Here k is in the reciprocal axes of the conventional cell. Valleys with a barrier of under 15 meV between them count as one. Where two bands cross, the interpolation can make the crossing look like a valley.", "The sums count the calculated bands' states within 1.2 eV of the band edges, with BoltzTraP2's limit on the Fermi function's argument (fd._FD_XMAX) set to 60. For the second set, our script finds the mean squared velocity at each energy in bins of 0.005 meV, on up to eight randomly shifted k-meshes.", "BoltzTraP2 interpolated the bands from 626 k-points that symmetry leaves distinct, and misses further points near the edges by about 1 meV. The crystal's lattice planes lie up to 10.9 Å apart, so each k-point near a band edge was put on a line of 12 across the zone, at right angles to those planes. As a check, the sums were repeated with lines of half as many, and with a Fourier series that is smoother from one line to the next, each time with other random shifts. That changes the given tables of Seebeck coefficients and conductivities by 3% or less, with a coefficient's size taken as at least 86 μV/K and at most 500.", "The highest power factor is sought among the dopings of 10¹⁷ to 10²¹ per cm³ that give the coefficient the carriers' own sign, and leave the Fermi level within 0.5 eV of the gap. At 600 and 900 K it is still rising at one of those limits.", "The remaining notes are on the crystal's structure and ground state.", "Another structure of this formula, a measured one (COD 4106603) in space group P2/c, lies 7 meV per atom below the crystal."]}, "run_times": {"this_property": ["r²SCAN single point, 2 runs (38 atoms): 6 s (30 k-points) and 16 s (120 k-points) on 16 vCPUs (AMD EPYC).", "r²SCAN single point with band energies, 2 runs (38 atoms, 30 k-points): 7 s (bands at 7 k-points) and 18 s (bands at 139 k-points) on 16 vCPUs (AMD EPYC).", "r²SCAN+SOC single point with band energies, 2 runs (38 atoms, 30 k-points): 34 s (bands at 61 k-points) and 50 s (bands at 107 k-points) on 16 vCPUs (AMD EPYC).", "r²SCAN+SOC single point with band energies, 2 runs (38 atoms, 30 k-points, bands at 242 k-points): 4.0 to 5.2 min each on 16 vCPUs (Intel Xeon).", "BoltzTraP2, band interpolation and Boltzmann transport, 3 runs (38 atoms, 16 bands): from 18 s (314 irreducible k-points) to 27 s (626 irreducible k-points) on 4 vCPUs (AMD EPYC), summing to 68 s.", "BoltzTraP2, band interpolation and search for valleys (38 atoms, 16 bands, 148 irreducible k-points): 2 s on 4 vCPUs (Intel Xeon).", "Together these used 3.1 vCPU-hours."]}}